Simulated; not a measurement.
{"material": "amorphous Ge₃₅As₂₄Se₄₁", "family": "selector and phase-change alloys", "design": {"base": "Se", "second": "Ge", "second_percent": 35, "third": "As", "third_percent": 24, "fourth": null, "fourth_percent": 0}, "nominal_atomic_percent": {"As": 24.0, "Ge": 35.0, "Se": 41.0}, "method": "One cell of this glass, which learned potentials quenched from the melt and DFT then relaxed. One cell's values scatter about the glass's. The melts were cooled under a load, which was chosen to bring six trial glasses near their measured densities. So fast a quench leaves more disorder than a real glass has, and the composition may really crystallise or unmix. VASP then calculated the cells in r²SCAN+rVV10 at one k-point, without spin. A cell counts as relaxed if no force is over 0.15 eV/Å. A learned potential proposes how the ions follow a strain or a field, and directions in which it slides are pinned. That can leave one cell's modulus a fifth too high. The moduli are Voigt's averages, an upper bound. Neighbours are counted within 0.4 Å of the sum of their covalent radii but not across four-membered rings, and their means are over the atoms. The mean bond length averages each kind of bond's median. The formation energy is from the elements' crystals and molecules, whose runs had their own cutoff and k-meshes, with no correction. The electrons' responses are plain r²SCAN's. The spectrum is of independent electrons on a finer mesh, with the empty bands raised by HSE06's shift. Tauc's line is fitted where α is 100,000 to 400,000 per cm. The index is at 1550 nm, from that spectrum alone. The index leaves out the defects' absorption, below the Tauc gap or under 0.25 eV in r²SCAN. A nearly gapless cell's index can be a fifth from the others'.", "check_against_measurements": {"summary": "Against measurements on chalcogenide films and glasses, this method's mean error, and its root-mean-square error in a change, were: density 3% low and 4% (32 cases, and 1 with no value); Young's modulus 14% low and 20% (32 cases); index 7% high and 11% (18 cases); dielectric constant κ 4% high and 24% (8 cases, and 2 with no value); Tauc gap 22% low and 29% (27 cases). Over amorphous materials of all sorts, they were 1% high and 2% for 50 bond lengths, and 1% high and 13% for 53 coordination numbers. Between like materials the Tauc gap did no better than predicting no change. There were too few cases to judge dielectric constant κ. No formation energy or thermal conductivity was compared.", "properties": {"density": {"bar": "met", "least_change_taken_as_resolved": "10%"}, "Young's modulus": {"bar": "missed, with an error in a change of 20%, against a bar of 13% and 44% for predicting no change", "least_change_taken_as_resolved": "22%"}, "refractive index": {"bar": "missed, with an error in a change of 11%, against a bar of 3.5% and 22% for predicting no change", "least_change_taken_as_resolved": "13%"}, "mean bond length": {"bar": "missed, with an error in a change of 2.7% among films, against a bar of 2% and 22% for predicting no change", "least_change_taken_as_resolved": "4%"}, "mean coordination number": {"bar": "missed, with an error in a change of 13% (15% among films), against a bar of 10% and 69% for predicting no change", "least_change_taken_as_resolved": "17%"}}, "failed": {"Tauc gap, between like materials": "an error in a change of 29%, against a bar of 9% and 24% for predicting no change"}}, "atoms_in_the_cell": {"As": 24, "Ge": 35, "Se": 41}, "density_g_per_cm3": 4.592, "youngs_modulus_gpa": 25.636, "mean_coordination": 2.96, "mean_bond_length_angstrom": 2.434, "formation_energy_ev_per_atom": -0.077, "refractive_index": 3.228, "tauc_gap_ev": 1.073, "bulk_modulus_gpa": 19.124, "shear_modulus_gpa": 10.041, "electronic_dielectric_constant": 9.606, "hse06_gap_between_levels_at_gamma_ev": 1.089, "failures": ["It gave no ions' response. The learned potential, which proposes the ions' moves, kept sliding into other minima."], "structure_from_the_learned_potential": {"cubic_cell_side_angstrom": 13.899, "positions_angstrom": {"As": [[2.782, 0.243, 8.195], [0.145, 11.558, 2.925], [0.481, 3.401, 0.216], [13.643, 13.328, 5.678], [8.654, 5.839, 10.543], [10.774, 10.941, 4.557], [5.665, 13.214, 0.697], [0.292, 0.03, 8.098], [2.005, 1.396, 0.493], [8.242, 2.152, 1.222], [1.944, 0.935, 2.887], [4.061, 11.183, 9.6], [7.308, 13.501, 4.009], [1.986, 10.722, 1.4], [11.632, 0.769, 1.834], [3.549, 0.585, 5.839], [5.715, 2.283, 12.336], [6.547, 2.038, 4.153], [9.688, 0.166, 4.533], [5.722, 1.841, 0.912], [10.78, 7.025, 11.032], [7.971, 13.177, 1.602], [5.526, 13.143, 9.856], [5.92, 1.241, 6.449]], "Ge": [[9.021, 3.228, 7.247], [3.702, 7.27, 8.559], [8.165, 2.349, 12.684], [10.661, 10.166, 1.162], [7.682, 12.013, 9.641], [11.709, 3.751, 9.728], [5.153, 10.812, 7.442], [2.311, 8.176, 11.882], [5.346, 9.511, 10.842], [2.142, 3.475, 3.659], [11.092, 8.733, 5.57], [12.637, 9.586, 2.401], [2.688, 8.841, 5.316], [12.163, 2.373, 0.016], [6.162, 13.768, 12.208], [3.302, 9.4, 2.986], [9.516, 3.547, 10.942], [3.968, 12.003, 5.62], [10.301, 8.561, 9.146], [11.538, 12.257, 6.466], [8.875, 2.416, 4.881], [9.19, 4.331, 1.774], [13.127, 1.723, 10.084], [9.637, 13.653, 9.856], [8.047, 8.287, 7.929], [0.45, 8.897, 0.817], [2.674, 5.608, 6.983], [8.251, 7.539, 0.421], [13.508, 1.577, 3.147], [12.248, 11.015, 8.47], [2.475, 2.587, 8.923], [2.941, 6.213, 1.047], [13.036, 12.82, 1.019], [5.469, 3.555, 7.153], [8.443, 10.813, 1.95]], "Se": [[12.406, 8.668, 7.72], [10.485, 8.126, 13.899], [13.701, 3.884, 2.492], [12.376, 7.712, 3.872], [0.353, 11.89, 9.37], [6.891, 9.473, 0.82], [0.103, 8.861, 12.377], [1.077, 3.975, 7.557], [11.599, 11.605, 13.454], [7.569, 10.918, 7.433], [4.92, 11.093, 3.617], [3.935, 9.69, 12.771], [8.327, 2.07, 9.301], [4.524, 3.714, 9.342], [9.205, 7.413, 5.939], [1.37, 2.415, 11.023], [0.807, 6.774, 1.787], [5.431, 7.191, 10.134], [7.987, 6.284, 2.39], [8.411, 10.482, 4.307], [10.802, 10.673, 10.275], [3.566, 4.045, 1.671], [7.591, 10.16, 11.236], [1.879, 8.408, 9.521], [7.428, 6.024, 12.656], [0.882, 13.389, 13.419], [11.039, 4.437, 7.54], [4.549, 7.554, 2.184], [1.89, 10.89, 6.189], [8.633, 13.83, 12.25], [4.793, 8.493, 6.634], [1.22, 7.039, 5.773], [10.901, 4.488, 0.05], [7.381, 4.943, 7.246], [11.778, 1.039, 11.971], [9.888, 13.822, 6.996], [10.313, 3.999, 3.876], [12.829, 1.677, 5.429], [2.974, 6.005, 12.563], [4.35, 4.869, 5.507], [12.725, 5.712, 10.529]]}}, "structure_relaxed_by_dft": {"cubic_cell_side_angstrom": 13.994, "positions_angstrom": {"As": [[2.919, 0.377, 8.302], [0.019, 11.74, 2.914], [0.394, 3.538, 0.237], [0.1, 13.473, 5.769], [8.71, 5.789, 10.57], [10.617, 11.234, 4.692], [5.418, 13.366, 0.62], [0.475, 0.08, 8.158], [1.932, 1.523, 0.412], [8.28, 2.094, 1.122], [1.983, 1.007, 2.795], [4.262, 11.315, 9.564], [7.2, 13.323, 4.017], [1.822, 10.865, 1.41], [11.703, 0.9, 1.972], [3.545, 0.601, 5.911], [5.608, 2.341, 12.447], [6.621, 1.801, 4.243], [9.578, 13.683, 4.358], [5.729, 1.877, 0.921], [10.854, 6.955, 11.058], [7.706, 13.144, 1.566], [5.77, 13.217, 9.868], [5.922, 1.138, 6.525]], "Ge": [[9.2, 2.99, 7.317], [3.768, 7.403, 8.6], [8.106, 2.398, 12.689], [10.55, 10.307, 1.092], [7.926, 12.05, 9.669], [11.86, 3.561, 9.783], [5.299, 10.92, 7.384], [2.334, 8.371, 11.952], [5.457, 9.66, 10.903], [2.23, 3.513, 3.615], [11.038, 8.948, 5.637], [12.499, 9.824, 2.438], [2.663, 8.966, 5.364], [12.155, 2.527, 0.182], [6.097, 13.905, 12.262], [3.132, 9.582, 3.029], [9.631, 3.45, 10.96], [3.932, 12.115, 5.685], [10.474, 8.582, 9.173], [11.953, 12.347, 6.507], [8.971, 1.978, 5.028], [9.166, 4.243, 1.924], [13.125, 1.379, 10.296], [10.021, 13.587, 9.849], [8.18, 8.374, 8.067], [0.239, 9.075, 0.795], [2.793, 5.699, 7.064], [8.357, 7.463, 0.368], [13.661, 1.671, 3.2], [12.569, 11.053, 8.488], [2.487, 2.692, 9.035], [2.874, 6.397, 1.082], [13.022, 13.051, 1.014], [5.554, 3.493, 7.197], [8.268, 10.766, 1.86]], "Se": [[12.496, 8.65, 7.705], [10.507, 8.288, 13.815], [13.842, 4.005, 2.564], [12.402, 7.961, 3.934], [0.478, 12.054, 9.505], [6.89, 9.314, 0.586], [0.102, 9.034, 12.404], [1.137, 4.167, 7.712], [11.586, 11.806, 13.554], [7.725, 11.017, 7.414], [4.73, 11.306, 3.583], [3.946, 9.935, 12.781], [8.52, 1.854, 9.352], [4.618, 3.747, 9.393], [9.276, 7.451, 6.098], [1.354, 2.382, 11.084], [0.7, 6.957, 1.752], [5.506, 7.328, 10.169], [8.148, 6.328, 2.453], [8.277, 10.208, 4.144], [11.131, 10.674, 10.311], [3.576, 4.2, 1.595], [7.734, 10.261, 11.309], [1.933, 8.518, 9.57], [7.545, 5.897, 12.739], [0.751, 13.608, 13.465], [11.161, 4.283, 7.573], [4.425, 7.735, 2.296], [1.921, 10.971, 6.408], [8.504, 13.977, 12.368], [4.825, 8.589, 6.579], [1.323, 7.06, 5.77], [10.907, 4.614, 0.321], [7.555, 4.737, 7.194], [11.571, 1.281, 12.287], [10.682, 0.079, 7.44], [10.288, 3.696, 3.977], [13.115, 1.68, 5.516], [3.034, 6.224, 12.686], [4.44, 4.873, 5.581], [12.778, 5.598, 10.621]]}}, "run_times": ["melt and quench on a learned NEP in LAMMPS, and an anneal on PET-MAD-S 1.6, 6 runs (100 atoms): 1,101 to 1,367 s each on 4 vCPUs (AMD EPYC).", "r²SCAN+rVV10 relaxation in VASP, 6 runs (100 atoms): 531 to 1,602 s each on 16 vCPUs (AMD EPYC, Intel Xeon).", "r²SCAN response to a field in VASP, 4 runs (100 atoms): 1,903 to 8,130 s each on 16 vCPUs (AMD EPYC).", "r²SCAN+rVV10 force constants in VASP, 3 runs (100 atoms): 589 to 671 s each on 16 vCPUs (AMD EPYC).", "r²SCAN+rVV10 elastic constants in VASP, 6 runs (100 atoms): 697 to 1,219 s each on 16 vCPUs (AMD EPYC, Intel Xeon).", "HSE06 levels in VASP, 4 runs (100 atoms): 166 to 264 s each on 16 vCPUs (AMD EPYC).", "r²SCAN optical spectrum in VASP, 4 runs (100 atoms): 421 to 676 s each on 16 vCPUs (AMD EPYC, Intel Xeon).", "r²SCAN+rVV10 force constants in VASP, with no result: 452 s on 16 vCPUs (AMD EPYC)."]}